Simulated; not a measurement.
{"material": "PtSn₄ on InGaAs₂(001)", "family": "metallic compounds on III–V and II–VI semiconductors", "design": {"semiconductor": "InGaAs2", "face": "(001)", "contact": "PtSn4"}, "name": "PtSn₄ on InGaAs₂(001)", "semiconductor": "InGaAs2", "semiconductor_face": "(001)", "contact": "PtSn4", "contact_structure": "relaxed from COD 1522862", "contact_space_group": "Ccce", "spin": "none, so any magnetic order is left out", "terminating_element": null, "segregated_element": null, "method": "Periodic cells of alternating semiconductor and contact, each with two interfaces and its own orientation of the contact, which takes the strain. The learned potential PET-MAD chose each cell's endings and arrangement. Our DFT code then relaxed all but the semiconductor's middle in r²SCAN (with that build's own PAW datasets, at 570 eV). That build's own runs of the bulk crystals set its energies and levels against tables of the crystals' lattices, energies of formation and HSE06 band edges. Those tables and the comparison with measurements were made beforehand, with older builds of our DFT code. The potential searched each cell twice, on slabs with 6 and with 12 Å of the contact, and the first structure was kept unless the second was over 0.02 J/m² lower by that potential. A barrier joins r²SCAN's Fermi level to the bulk's HSE06 band edges through the electrostatic potential in that middle, with spin–orbit coupling in the valence edge. It and the interface energy are means of the cell's two interfaces. The interface energy is against the bulk semiconductor and the strained contact, whose strain energy is the learned potential's, at the chemical potentials given, which are in the middle of any range that is left free, and against the pure element for any added atoms. That with no reservoir has each cell at the potentials that favour it least, of those that the two crystals allow with the difference between the two mixed elements held as given. A relaxation has settled once its forces are under 0.12 eV/Å and the next step promises under 0.03 eV, or once they are under 0.35 eV/Å and two steps have gained under 0.03 eV.", "check_against_measurements": {"summary": "This method failed its comparison with measurements on such contacts. Against 47 published barriers of cleanly laid contacts on III–V crystals, nearly all pure metals and two on an antimony-covered face, it was 0.30 eV off (root mean square), and 0.19 eV too low on average. The difference between two contacts on one crystal was 0.22 eV off, which is worse than the 0.17 eV of predicting none, though the difference between two semiconductors under one metal did beat that. These compounds, the ordered alloys and interface energies are unchecked. So these values are this method's, and aren't known to be a real contact's.", "properties": {}}, "notes": ["arsenic's chemical potential is against its layers as r²SCAN relaxed them, which lie much further apart than in grey arsenic", "every interface is clean and at 0 K; the search lets the outer 3 to 4 Å of each crystal mix, which for a reactive metal can take up most or all of the contact, as that may be only 11 Å thick", "the search is short and can miss the lowest arrangement, and the barriers have no image lowering or band bending", "the k-mesh is shifted to leave out the zone's centre, so states at a band's very edge aren't sampled; a negative barrier means that the Fermi level lies in the band, and its size is rough", "VASP supplied the band edges' small steps from the k-mesh to the true extrema, and the spin–orbit shift", "the two mixed elements' chemical potentials differ as the energies of formation of InAs and GaAs do, or as nearly as the contact allows", "InGaAs₂ is an ordered crystal, which stands for the alloy with equal parts"], "caution": "Some of these results are doubtful; see the notes after them.", "electron_barrier_eV": 0.07, "hole_barrier_eV": 0.45, "hse06_band_gap_eV": 0.52, "interface_energy_J_per_m2": 0.72, "interface_energy_with_no_reservoir_J_per_m2": 0.9, "values_are": "means over the cells", "cells_without_a_result": 0, "barrier_standard_error_eV": 0.1, "barrier_standard_error_is": "from the 0.14 eV by which such a contact's cells usually scatter", "chemical_potentials_against_the_elements_eV": {"In": -0.36, "Ga": -0.49, "As": -0.36, "Pt": -0.8, "Sn": -0.2}, "cells": [{"contact_face": "(110)", "contact_strains_percent": [2.1, -0.5], "area_angstrom2": 86.3, "formula": "As40Ga20In24Pt12Sn43", "electron_barrier_eV": 0.09, "hole_barrier_eV": 0.43, "interface_energy_J_per_m2": 0.7, "rough_electron_barriers_at_the_semiconductors_upper_and_lower_faces_from_the_field_in_its_middle_eV": [0.15, 0.03], "k_mesh": [4, 4, 1], "largest_force_eV_per_angstrom": 0.091, "relaxation_settled": true, "thickest_mixed_layer_angstrom": 0.0, "contact_atoms": 55, "contact_atoms_over_3.6_angstrom_from_the_semiconductors": 37, "structure_from_the_learned_potential": {"lattice_angstrom": [[4.154, 8.308, 0.0], [-8.308, 4.154, 0.0], [0.191, -0.121, 40.91]], "species": ["Sn", "Sn", "Pt", "Pt", "Sn", "Sn", "Sn", "Sn", "Sn", "Sn", "Pt", "Sn", "Sn", "Pt", "Sn", "In", "In", "In", "In", "As", "As", "As", "As", "As", "Ga", "Ga", "Ga", "Ga", "Ga", "As", "As", "As", "As", "As", "In", "In", "In", "In", "In", "As", "As", "As", "As", "As", "Ga", "Ga", "Ga", "Ga", "Ga", "As", "As", "As", "As", "As", "In", "In", "In", "In", "In", "As", "As", "As", "As", "As", "Ga", "Ga", "Ga", "Ga", "Ga", "As", "As", "As", "As", "As", "In", "In", "In", "In", "In", "As", "As", "As", "As", "As", "Ga", "Ga", "Ga", "Ga", "Ga", "As", "As", "As", "As", "As", "In", "In", "In", "In", "In", "Sn", "Sn", "Pt", "Sn", "Pt", "Sn", "Sn", "Sn", "Sn", "Sn", "Sn", "Sn", "Pt", "Pt", "Sn", "Sn", "Sn", "Sn", "Sn", "Sn", "Sn", "Sn", "Pt", "Pt", "Sn", "Sn", "Sn", "Sn", "Sn", "Sn", "Sn", "Sn", "Pt", "Pt", "Sn", "Sn", "Sn", "Sn", "Sn", "Sn"], "cartesian_positions_angstrom": [[-6.219, 7.467, -14.659], [0.044, 9.642, -14.558], [-2.559, 3.722, -14.484], [-4.659, 9.826, -14.491], [-5.181, 4.735, -14.379], [1.126, 6.81, -14.02], [-2.031, 6.221, -13.264], [3.936, 8.194, -13.151], [-2.466, 9.641, -12.72], [-0.398, 3.349, -12.646], [-6.13, 3.942, -12.018], [-5.57, 8.814, -11.946], [-3.49, 3.75, -11.85], [0.217, 5.825, -11.704], [-6.184, 6.106, -10.513], [-1.96, 1.691, -10.351], [2.171, 7.147, -10.336], [-2.19, 5.969, -10.284], [-2.096, 10.738, -9.887], [0.037, 6.209, -8.83], [0.096, 2.078, -8.716], [-4.227, 6.242, -8.668], [-4.29, 10.425, -8.591], [-4.037, 2.039, -8.605], [-4.111, 4.143, -7.263], [-4.207, 8.315, -7.273], [0.017, 0.039, -7.245], [0.04, 4.155, -7.371], [-0.039, 8.279, -7.304], [-6.202, 4.156, -5.914], [2.049, 4.153, -5.922], [2.058, 8.305, -5.928], [-2.02, 4.164, -5.948], [-2.107, 8.298, -5.941], [-2.077, 10.385, -4.323], [-6.231, 6.231, -4.323], [2.077, 6.231, -4.323], [-2.077, 2.077, -4.323], [-2.077, 6.231, -4.323], [-4.154, 2.077, -2.726], [-4.154, 6.231, -2.726], [-4.154, 10.385, -2.726], [-0.0, 2.077, -2.726], [-0.0, 6.231, -2.726], [-4.154, 4.154, -1.363], [-4.154, 8.308, -1.363], [0.0, 0.0, -1.363], [-0.0, 4.154, -1.363], [-0.0, 8.308, -1.363], [-6.231, 4.154, 0.0], [2.077, 4.154, 0.0], [2.077, 8.308, 0.0], [-2.077, 4.154, 0.0], [-2.077, 8.308, 0.0], [-2.077, 10.385, 1.597], [-6.231, 6.231, 1.597], [2.077, 6.231, 1.597], [-2.077, 2.077, 1.597], [-2.077, 6.231, 1.597], [-4.154, 2.077, 3.195], [-4.154, 6.231, 3.195], [-4.154, 10.385, 3.195], [-0.0, 2.077, 3.195], [-0.0, 6.231, 3.195], [-4.154, 4.154, 4.557], [-4.154, 8.308, 4.557], [0.0, 0.0, 4.557], [-0.0, 4.154, 4.557], [-0.0, 8.308, 4.557], [-6.23, 4.136, 5.922], [2.079, 4.159, 5.923], [2.078, 8.303, 5.925], [-2.079, 4.146, 5.927], [-2.078, 8.311, 5.93], [-6.224, 6.223, 7.496], [-2.069, 6.227, 7.517], [-2.107, 2.067, 7.528], [2.091, 6.232, 7.532], [-2.09, 10.384, 7.544], [0.004, 2.072, 9.072], [0.005, 6.309, 9.12], [-4.153, 6.178, 9.116], [-4.157, 10.321, 9.158], [-4.174, 2.089, 9.168], [0.001, 4.188, 10.367], [4.149, 8.3, 10.436], [-4.113, 8.194, 10.521], [-4.156, 4.156, 10.553], [-0.065, 8.356, 10.573], [-6.268, 8.198, 11.778], [2.084, 8.463, 11.843], [-1.981, 4.182, 11.839], [-6.286, 4.051, 11.881], [-2.112, 8.213, 12.034], [2.402, 6.237, 13.115], [-6.973, 6.108, 13.356], [-1.527, 2.211, 13.557], [-2.569, 10.33, 13.575], [-1.492, 6.097, 13.624], [0.06, 10.014, 15.062], [-5.669, 7.888, 15.454], [-4.616, 10.334, 15.451], [0.893, 7.16, 15.54], [-2.561, 3.926, 15.528], [-5.108, 4.864, 15.565], [-0.01, 0.379, 16.301], [-2.203, 6.469, 16.473], [-0.134, 3.887, 16.721], [-2.333, 10.15, 16.929], [2.729, 5.554, 17.954], [-3.537, 3.27, 17.965], [0.106, 6.425, 18.094], [-6.101, 4.365, 18.15], [-4.663, 6.764, 18.293], [1.682, 8.817, 18.304], [-1.639, 8.28, 19.242], [0.388, 2.078, 19.171], [-1.702, 5.025, 19.702], [-3.765, 11.319, 19.774], [-4.981, 4.477, 20.702], [1.217, 6.582, 20.677], [-3.482, 6.869, 20.864], [2.741, 8.952, 20.924], [-6.143, 7.879, 21.109], [0.112, 9.935, 21.129], [-3.182, 9.381, 22.058], [-1.081, 3.164, 22.05], [-1.174, 6.837, 22.529], [-7.419, 4.749, 22.557], [-4.456, 6.274, 23.44], [1.767, 8.374, 23.52], [1.215, 3.122, 23.682], [-0.852, 9.366, 23.712], [2.685, 5.518, 23.92], [-3.516, 3.434, 23.911], [-2.657, 11.191, 24.863], [-0.493, 5.006, 24.862], [-2.663, 7.945, 25.32], [-0.602, 1.714, 25.419]]}, "structure_relaxed_in_r2scan": {"lattice_angstrom": [[4.154, 8.308, 0.0], [-8.308, 4.154, 0.0], [0.208, -0.129, 41.034]], "species": ["Sn", "Sn", "Pt", "Pt", "Sn", "Sn", "Sn", "Sn", "Sn", "Sn", "Pt", "Sn", "Sn", "Pt", "Sn", "In", "In", "In", "In", "As", "As", "As", "As", "As", "Ga", "Ga", "Ga", "Ga", "Ga", "As", "As", "As", "As", "As", "In", "In", "In", "In", "In", "As", "As", "As", "As", "As", "Ga", "Ga", "Ga", "Ga", "Ga", "As", "As", "As", "As", "As", "In", "In", "In", "In", "In", "As", "As", "As", "As", "As", "Ga", "Ga", "Ga", "Ga", "Ga", "As", "As", "As", "As", "As", "In", "In", "In", "In", "In", "As", "As", "As", "As", "As", "Ga", "Ga", "Ga", "Ga", "Ga", "As", "As", "As", "As", "As", "In", "In", "In", "In", "In", "Sn", "Sn", "Pt", "Sn", "Pt", "Sn", "Sn", "Sn", "Sn", "Sn", "Sn", "Sn", "Pt", "Pt", "Sn", "Sn", "Sn", "Sn", "Sn", "Sn", "Sn", "Sn", "Pt", "Pt", "Sn", "Sn", "Sn", "Sn", "Sn", "Sn", "Sn", "Sn", "Pt", "Pt", "Sn", "Sn", "Sn", "Sn", "Sn", "Sn"], "cartesian_positions_angstrom": [[-6.182, 7.43, -14.735], [0.06, 9.612, -14.658], [-2.553, 3.696, -14.512], [-4.618, 9.795, -14.55], [-5.198, 4.676, -14.417], [1.199, 6.828, -14.192], [-2.028, 6.181, -13.309], [3.944, 8.167, -13.197], [-2.44, 9.648, -12.771], [-0.394, 3.278, -12.748], [-6.134, 3.968, -12.024], [-5.506, 8.795, -11.986], [-3.486, 3.702, -11.879], [0.282, 5.77, -11.941], [-6.159, 6.09, -10.462], [-2.021, 1.685, -10.31], [2.083, 7.114, -10.349], [-2.097, 5.812, -10.253], [-2.096, 10.744, -9.9], [0.043, 6.266, -8.732], [0.079, 2.094, -8.711], [-4.181, 6.251, -8.651], [-4.309, 10.42, -8.613], [-4.066, 2.045, -8.551], [-4.124, 4.165, -7.253], [-4.208, 8.326, -7.278], [0.009, 0.033, -7.26], [0.037, 4.17, -7.355], [-0.07, 8.286, -7.25], [-6.217, 4.159, -5.911], [2.049, 4.154, -5.914], [2.053, 8.31, -5.92], [-2.026, 4.166, -5.937], [-2.136, 8.307, -5.912], [-2.077, 10.385, -4.323], [-6.231, 6.231, -4.323], [2.077, 6.231, -4.323], [-2.077, 2.077, -4.323], [-2.077, 6.231, -4.323], [-4.154, 2.077, -2.726], [-4.154, 6.231, -2.726], [-4.154, 10.385, -2.726], [0.0, 2.077, -2.726], [0.0, 6.231, -2.726], [-4.154, 4.154, -1.363], [-4.154, 8.308, -1.363], [0.0, 0.0, -1.363], [0.0, 4.154, -1.363], [0.0, 8.308, -1.363], [-6.231, 4.154, 0.0], [2.077, 4.154, 0.0], [2.077, 8.308, 0.0], [-2.077, 4.154, 0.0], [-2.077, 8.308, 0.0], [-2.077, 10.385, 1.597], [-6.231, 6.231, 1.597], [2.077, 6.231, 1.597], [-2.077, 2.077, 1.597], [-2.077, 6.231, 1.597], [-4.154, 2.077, 3.195], [-4.154, 6.231, 3.195], [-4.154, 10.385, 3.195], [0.0, 2.077, 3.195], [0.0, 6.231, 3.195], [-4.154, 4.154, 4.557], [-4.154, 8.308, 4.557], [0.0, 0.0, 4.557], [0.0, 4.154, 4.557], [0.0, 8.308, 4.557], [-6.232, 4.145, 5.915], [2.076, 4.166, 5.913], [2.075, 8.309, 5.918], [-2.079, 4.148, 5.919], [-2.078, 8.32, 5.923], [-6.237, 6.234, 7.49], [-2.071, 6.232, 7.507], [-2.114, 2.071, 7.527], [2.087, 6.236, 7.525], [-2.085, 10.394, 7.542], [-0.007, 2.083, 9.066], [-0.001, 6.32, 9.106], [-4.159, 6.192, 9.089], [-4.16, 10.33, 9.141], [-4.175, 2.11, 9.167], [-0.011, 4.205, 10.367], [4.146, 8.305, 10.426], [-4.109, 8.205, 10.498], [-4.169, 4.188, 10.549], [-0.069, 8.365, 10.564], [-6.266, 8.199, 11.74], [2.081, 8.479, 11.823], [-2.01, 4.211, 11.82], [-6.295, 4.078, 11.868], [-2.11, 8.216, 12.003], [2.44, 6.239, 13.08], [-7.02, 6.139, 13.343], [-1.548, 2.24, 13.528], [-2.555, 10.336, 13.568], [-1.445, 6.117, 13.622], [0.077, 9.986, 15.029], [-5.714, 7.896, 15.383], [-4.597, 10.33, 15.422], [0.866, 7.134, 15.501], [-2.59, 3.963, 15.529], [-5.132, 4.952, 15.594], [0.042, 0.354, 16.289], [-2.212, 6.484, 16.513], [-0.132, 3.928, 16.694], [-2.296, 10.13, 16.926], [2.754, 5.549, 17.922], [-3.568, 3.27, 17.947], [0.137, 6.413, 18.09], [-6.129, 4.337, 18.169], [-4.69, 6.771, 18.297], [1.648, 8.814, 18.358], [-1.581, 8.27, 19.286], [0.37, 2.076, 19.168], [-1.678, 5.01, 19.7], [-3.756, 11.285, 19.787], [-4.972, 4.479, 20.691], [1.232, 6.557, 20.689], [-3.431, 6.83, 20.907], [2.769, 8.929, 20.953], [-6.124, 7.859, 21.147], [0.136, 9.952, 21.171], [-3.16, 9.354, 22.084], [-1.043, 3.149, 22.086], [-1.144, 6.828, 22.558], [-7.38, 4.75, 22.549], [-4.447, 6.274, 23.464], [1.775, 8.337, 23.534], [1.227, 3.1, 23.732], [-0.84, 9.352, 23.749], [2.736, 5.473, 23.98], [-3.515, 3.42, 24.003], [-2.657, 11.174, 24.873], [-0.491, 4.973, 24.91], [-2.624, 7.922, 25.363], [-0.583, 1.696, 25.447]]}}, {"contact_face": "(010)", "contact_strains_percent": [2.1, 1.5], "area_angstrom2": 86.3, "formula": "As38Ga20In22Pt12Sn48", "electron_barrier_eV": 0.05, "hole_barrier_eV": 0.47, "interface_energy_J_per_m2": 0.74, "k_mesh": [4, 4, 1], "largest_force_eV_per_angstrom": 0.113, "relaxation_settled": true, "thickest_mixed_layer_angstrom": 0.3, "contact_atoms": 60, "contact_atoms_over_3.6_angstrom_from_the_semiconductors": 44, "structure_from_the_learned_potential": {"lattice_angstrom": [[4.154, 8.308, 0.0], [-8.308, 4.154, 0.0], [0.898, -3.51, 41.737]], "species": ["Sn", "Sn", "Sn", "Sn", "Sn", "Sn", "Sn", "Sn", "Pt", "Pt", "Pt", "Pt", "Sn", "Sn", "Sn", "Sn", "Sn", "Sn", "Sn", "Sn", "As", "As", "As", "In", "In", "In", "Ga", "Ga", "Ga", "Ga", "Ga", "As", "As", "As", "As", "As", "In", "In", "In", "In", "In", "As", "As", "As", "As", "As", "Ga", "Ga", "Ga", "Ga", "Ga", "As", "As", "As", "As", "As", "In", "In", "In", "In", "In", "As", "As", "As", "As", "As", "Ga", "Ga", "Ga", "Ga", "Ga", "As", "As", "As", "As", "As", "In", "In", "In", "In", "In", "As", "As", "As", "As", "As", "Ga", "Ga", "Ga", "Ga", "Ga", "As", "As", "As", "As", "As", "In", "Sn", "In", "In", "In", "Sn", "Sn", "Sn", "Sn", "Sn", "Sn", "Sn", "Pt", "Pt", "Pt", "Pt", "Sn", "Sn", "Sn", "Sn", "Sn", "Sn", "Sn", "Sn", "Sn", "Sn", "Sn", "Sn", "Sn", "Sn", "Sn", "Sn", "Pt", "Pt", "Pt", "Pt", "Sn", "Sn", "Sn", "Sn", "Sn", "Sn", "Sn", "Sn"], "cartesian_positions_angstrom": [[4.012, 8.064, -14.407], [-5.574, 6.04, -14.536], [-4.174, 8.747, -14.498], [-1.501, 10.809, -14.495], [-2.173, 2.522, -14.507], [0.552, 4.596, -14.577], [-2.112, 6.022, -14.511], [0.681, 8.065, -14.492], [0.28, 2.198, -13.197], [2.329, 6.232, -13.195], [-3.886, 4.277, -13.16], [-1.741, 8.428, -13.048], [-3.717, 10.286, -11.572], [-6.325, 4.515, -11.84], [-3.531, 6.75, -11.7], [2.848, 9.361, -11.153], [-1.458, 4.048, -11.736], [1.945, 3.95, -11.766], [-0.089, 10.219, -11.615], [0.105, 6.831, -11.646], [-0.265, 1.979, -8.654], [-3.628, 6.322, -8.697], [-3.65, 10.37, -8.762], [-0.903, 10.519, -8.845], [-0.399, 6.286, -8.814], [-6.128, 6.189, -9.528], [-4.097, 4.226, -7.333], [-4.027, 8.37, -7.333], [0.029, -0.071, -7.322], [-0.034, 4.064, -7.319], [-0.007, 8.503, -7.306], [-6.205, 4.18, -5.933], [2.117, 4.159, -6.014], [2.072, 8.282, -5.972], [-2.076, 4.144, -5.915], [-2.025, 8.311, -5.875], [-2.077, 10.385, -4.323], [-6.231, 6.231, -4.323], [2.077, 6.231, -4.323], [-2.077, 2.077, -4.323], [-2.077, 6.231, -4.323], [-4.154, 2.077, -2.726], [-4.154, 6.231, -2.726], [-4.154, 10.385, -2.726], [-0.0, 2.077, -2.726], [-0.0, 6.231, -2.726], [-4.154, 4.154, -1.363], [-4.154, 8.308, -1.363], [0.0, 0.0, -1.363], [-0.0, 4.154, -1.363], [-0.0, 8.308, -1.363], [-6.231, 4.154, 0.0], [2.077, 4.154, 0.0], [2.077, 8.308, 0.0], [-2.077, 4.154, 0.0], [-2.077, 8.308, 0.0], [-2.077, 10.385, 1.597], [-6.231, 6.231, 1.597], [2.077, 6.231, 1.597], [-2.077, 2.077, 1.597], [-2.077, 6.231, 1.597], [-4.154, 2.077, 3.195], [-4.154, 6.231, 3.195], [-4.154, 10.385, 3.195], [-0.0, 2.077, 3.195], [-0.0, 6.231, 3.195], [-4.154, 4.154, 4.557], [-4.154, 8.308, 4.557], [0.0, 0.0, 4.557], [-0.0, 4.154, 4.557], [-0.0, 8.308, 4.557], [-6.231, 4.144, 5.926], [2.077, 4.137, 5.92], [2.08, 8.328, 5.926], [-2.077, 4.147, 5.932], [-2.079, 8.297, 5.928], [2.081, 6.232, 7.48], [-2.071, 10.373, 7.52], [-6.245, 6.216, 7.523], [-2.101, 6.222, 7.53], [-2.065, 2.087, 7.55], [0.013, 6.252, 9.083], [-4.166, 10.345, 9.101], [-4.16, 2.103, 9.147], [0.017, 2.054, 9.159], [-4.181, 6.208, 9.153], [0.058, 4.197, 10.442], [0.011, 8.315, 10.456], [-4.154, 12.384, 10.484], [-4.186, 8.289, 10.488], [-4.217, 4.158, 10.558], [-2.023, 4.177, 11.807], [-2.07, 8.319, 11.818], [2.065, 8.265, 11.856], [2.082, 4.165, 11.916], [-6.316, 4.063, 11.969], [-7.034, 6.22, 13.376], [-1.632, 2.081, 13.38], [-1.957, 6.287, 13.424], [-1.979, 10.234, 13.628], [2.045, 6.207, 13.63], [-3.779, 2.355, 15.336], [-0.039, 6.984, 15.695], [-3.918, 9.166, 15.731], [3.271, 8.053, 15.734], [1.28, 3.942, 15.816], [-6.102, 4.819, 15.868], [-3.058, 5.348, 15.908], [1.136, 8.938, 17.27], [-4.947, 6.943, 17.385], [-0.78, 4.95, 17.423], [-3.101, 11.204, 17.489], [-2.535, 3.093, 18.456], [-1.272, 9.454, 18.471], [-2.516, 6.704, 18.707], [0.864, 3.118, 18.733], [-4.717, 9.377, 18.759], [0.923, 6.613, 18.752], [-0.631, 0.458, 18.771], [-5.302, 4.475, 18.787], [-4.351, 8.343, 21.569], [-2.277, 2.139, 21.436], [-4.32, 11.793, 21.562], [-2.268, 5.577, 21.503], [-5.722, 5.585, 21.55], [0.522, 7.67, 21.539], [-1.556, 10.361, 21.431], [0.471, 4.198, 21.556], [-1.921, 7.979, 22.944], [0.143, 1.76, 22.945], [2.23, 5.914, 22.97], [-4.011, 3.83, 22.916], [2.547, 8.336, 24.369], [-3.661, 6.229, 24.37], [-3.637, 9.678, 24.42], [-1.581, 3.48, 24.342], [-6.451, 4.149, 24.339], [-0.214, 6.263, 24.38], [-0.204, 9.745, 24.346], [-6.42, 7.648, 24.383]]}, "structure_relaxed_in_r2scan": {"lattice_angstrom": [[4.154, 8.308, 0.0], [-8.308, 4.154, 0.0], [0.886, -3.627, 41.773]], "species": ["Sn", "Sn", "Sn", "Sn", "Sn", "Sn", "Sn", "Sn", "Pt", "Pt", "Pt", "Pt", "Sn", "Sn", "Sn", "Sn", "Sn", "Sn", "Sn", "Sn", "As", "As", "As", "In", "In", "In", "Ga", "Ga", "Ga", "Ga", "Ga", "As", "As", "As", "As", "As", "In", "In", "In", "In", "In", "As", "As", "As", "As", "As", "Ga", "Ga", "Ga", "Ga", "Ga", "As", "As", "As", "As", "As", "In", "In", "In", "In", "In", "As", "As", "As", "As", "As", "Ga", "Ga", "Ga", "Ga", "Ga", "As", "As", "As", "As", "As", "In", "In", "In", "In", "In", "As", "As", "As", "As", "As", "Ga", "Ga", "Ga", "Ga", "Ga", "As", "As", "As", "As", "As", "In", "Sn", "In", "In", "In", "Sn", "Sn", "Sn", "Sn", "Sn", "Sn", "Sn", "Pt", "Pt", "Pt", "Pt", "Sn", "Sn", "Sn", "Sn", "Sn", "Sn", "Sn", "Sn", "Sn", "Sn", "Sn", "Sn", "Sn", "Sn", "Sn", "Sn", "Pt", "Pt", "Pt", "Pt", "Sn", "Sn", "Sn", "Sn", "Sn", "Sn", "Sn", "Sn"], "cartesian_positions_angstrom": [[4.034, 8.206, -14.494], [-5.558, 6.205, -14.608], [-4.151, 8.923, -14.569], [-1.496, 10.985, -14.589], [-2.156, 2.661, -14.572], [0.591, 4.748, -14.654], [-2.098, 6.168, -14.563], [0.665, 8.218, -14.614], [0.272, 2.369, -13.273], [2.332, 6.388, -13.264], [-3.847, 4.418, -13.231], [-1.714, 8.581, -13.159], [-3.667, 10.351, -11.596], [-6.338, 4.674, -11.945], [-3.473, 6.879, -11.772], [2.915, 9.315, -11.186], [-1.545, 3.972, -11.602], [1.774, 4.188, -11.747], [-0.146, 10.442, -11.654], [0.306, 7.322, -11.632], [-0.167, 1.962, -8.668], [-3.598, 6.308, -8.65], [-3.697, 10.363, -8.74], [-0.945, 10.489, -8.824], [-0.603, 6.122, -9.075], [-6.049, 6.302, -9.628], [-4.114, 4.211, -7.324], [-4.021, 8.358, -7.302], [0.036, -0.081, -7.299], [-0.059, 4.072, -7.331], [-0.04, 8.359, -7.397], [-6.206, 4.18, -5.905], [2.098, 4.163, -6.02], [2.038, 8.271, -6.0], [-2.085, 4.132, -5.906], [-2.013, 8.306, -5.86], [-2.077, 10.385, -4.323], [-6.231, 6.231, -4.323], [2.077, 6.231, -4.323], [-2.077, 2.077, -4.323], [-2.077, 6.231, -4.323], [-4.154, 2.077, -2.726], [-4.154, 6.231, -2.726], [-4.154, 10.385, -2.726], [0.0, 2.077, -2.726], [0.0, 6.231, -2.726], [-4.154, 4.154, -1.363], [-4.154, 8.308, -1.363], [0.0, 0.0, -1.363], [0.0, 4.154, -1.363], [0.0, 8.308, -1.363], [-6.231, 4.154, 0.0], [2.077, 4.154, 0.0], [2.077, 8.308, 0.0], [-2.077, 4.154, 0.0], [-2.077, 8.308, 0.0], [-2.077, 10.385, 1.597], [-6.231, 6.231, 1.597], [2.077, 6.231, 1.597], [-2.077, 2.077, 1.597], [-2.077, 6.231, 1.597], [-4.154, 2.077, 3.195], [-4.154, 6.231, 3.195], [-4.154, 10.385, 3.195], [0.0, 2.077, 3.195], [0.0, 6.231, 3.195], [-4.154, 4.154, 4.557], [-4.154, 8.308, 4.557], [0.0, 0.0, 4.557], [0.0, 4.154, 4.557], [0.0, 8.308, 4.557], [-6.233, 4.148, 5.918], [2.075, 4.137, 5.912], [2.079, 8.336, 5.92], [-2.077, 4.151, 5.922], [-2.079, 8.307, 5.923], [2.081, 6.235, 7.468], [-2.063, 10.382, 7.522], [-6.262, 6.218, 7.521], [-2.1, 6.226, 7.518], [-2.057, 2.094, 7.551], [0.013, 6.262, 9.063], [-4.169, 10.35, 9.078], [-4.15, 2.109, 9.139], [0.011, 2.062, 9.169], [-4.186, 6.211, 9.119], [0.056, 4.22, 10.447], [0.019, 8.314, 10.444], [-4.162, 12.38, 10.486], [-4.206, 8.29, 10.457], [-4.214, 4.173, 10.54], [-2.035, 4.224, 11.792], [-2.088, 8.332, 11.752], [2.06, 8.234, 11.86], [2.086, 4.175, 11.911], [-6.305, 4.082, 11.953], [-7.025, 6.231, 13.388], [-1.625, 2.097, 13.33], [-1.998, 6.345, 13.432], [-1.872, 10.227, 13.582], [2.196, 6.196, 13.679], [-3.719, 2.352, 15.334], [-0.001, 7.002, 15.692], [-3.858, 9.149, 15.738], [3.292, 8.141, 15.75], [1.233, 3.946, 15.786], [-6.053, 4.765, 15.854], [-3.066, 5.367, 15.903], [1.143, 8.952, 17.313], [-4.983, 6.963, 17.381], [-0.797, 4.974, 17.427], [-3.117, 11.174, 17.506], [-2.55, 3.117, 18.492], [-1.281, 9.418, 18.512], [-2.559, 6.716, 18.713], [0.85, 3.121, 18.722], [-4.742, 9.377, 18.762], [0.911, 6.623, 18.767], [-0.615, 0.48, 18.798], [-5.318, 4.476, 18.776], [-4.343, 8.354, 21.56], [-2.269, 2.175, 21.445], [-4.279, 11.805, 21.561], [-2.253, 5.615, 21.505], [-5.707, 5.596, 21.544], [0.549, 7.705, 21.541], [-1.524, 10.382, 21.441], [0.467, 4.197, 21.547], [-1.91, 8.021, 22.949], [0.16, 1.773, 22.967], [2.244, 5.937, 22.956], [-3.994, 3.867, 22.924], [2.552, 8.37, 24.355], [-3.652, 6.263, 24.364], [-3.612, 9.73, 24.407], [-1.565, 3.513, 24.35], [-6.426, 4.155, 24.338], [-0.214, 6.266, 24.351], [-0.161, 9.762, 24.349], [-6.374, 7.657, 24.348]]}}], "notes_on_the_results": {"notes": ["at electron barriers under 0.17 eV the Fermi level is inside r²SCAN's own conduction band, whose electrons may hold the barrier up", "the search could add or remove atoms at the chemical potentials given, as if from a reservoir, and the interface energy includes what that gained; had the two crystals been their only source, with pure elements left over or the alloy's proportions shifted, the same cells would give 0.90 J/m², or less if those elements reacted in turn", "along (001) this ordered alloy is a stack of pure planes, and the search tried only three of each face's four endings, so which parent compound's layer meets the contact, and a surplus of up to a plane, may come from that limit or from only a slight preference", "the calculated gap is 0.2 to 0.4 eV narrower than the measured one"]}, "run_times": ["structure search with the learned potential PET-MAD, 2 runs (123 to 135 atoms): 565 to 578 s each on 16 vCPUs (AMD EPYC).", "structure search with the learned potential PET-MAD, 2 runs (139 to 140 atoms): 811 to 820 s each on 16 vCPUs (AMD EPYC, Intel Xeon).", "r²SCAN relaxation of a contact's cell in our DFT code, 2 runs (139 to 140 atoms): 161 to 205 s each on 32 vCPUs (AMD EPYC, Intel Xeon).", "r²SCAN single point of a contact's cell in our DFT code, 2 runs (139 to 140 atoms): 176 to 331 s each on 60 vCPUs (Intel Xeon).", "r²SCAN single point of the bulk semiconductor in our DFT code (4 atoms): 14 s on 16 vCPUs (Intel Xeon).", "r²SCAN single points of the bulk references in our DFT code, 4 runs (1 to 10 atoms): 6 to 40 s each on 8 vCPUs (AMD EPYC, Intel Xeon).", "r²SCAN single points of the bulk references in our DFT code, 3 runs (1 to 4 atoms): 4 to 7 s each on 16 vCPUs (AMD EPYC)."]}